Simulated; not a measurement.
{"formula": "Au5Sn", "space_group": "P-1", "property": "plasma frequency and Fermi velocity", "method": {"name": "r²SCAN", "program": "The DFT code and BoltzTraP2 26.3.1", "known_error": "In our tests on 28 metals, its plasma frequencies missed the measured ones by 13% in the median and were mostly too high, most of all in the magnets Fe and FeSn, at 1.7 and 2.6 times the measured."}, "notes": ["BoltzTraP2 interpolated the bands from 2776 irreducible k-points. The sums over the Fermi surface are at 300 K, without spin–orbit coupling. The plasma frequency is Drude's, unscreened. All electrons are taken to have one mean free path λ, which isn't calculated. Correlations that make electrons heavier are left out.", "The remaining notes are on the crystal's structure and ground state.", "The crystal's structure is within 0.1 Å of space group C2/m."], "structure": {"cell": {"a": 4.207, "b": 5.157, "c": 5.893, "alpha": 72.66, "beta": 90.22, "gamma": 66.34}, "sites": [["Au", "1a", 0, 0, 0], ["Au", "2i", 0.3327, 0.3331, 0.1642], ["Au", "2i", 0.3325, 0.3364, 0.6711], ["Sn", "1b", 0, 0, 0.5]], "relaxed_in": "r²SCAN", "starting_structure": "a calculated one from the Alexandria database"}, "values": {"plasma_frequency_eV": 7.11, "rms_fermi_velocity_1e5_m_per_s": 10.6, "resistivity_times_mean_free_path_1e-16_ohm_m2": 10.7, "lowest_plasma_frequency_eV": 6.39, "highest_plasma_frequency_eV": 7.56, "resistivity_times_mean_free_path_along_best_axis_1e-16_ohm_m2": 9.76, "resistivity_times_mean_free_path_along_worst_axis_1e-16_ohm_m2": 12.7}, "ground_state": {"method": "r²SCAN", "program": "dft", "energy_above_hull_meV_per_atom": 57, "magnetic_order": "none"}, "notes_on_the_results": {"notes": ["The plasma frequency is 7.56 eV at 3° from the normal to the ab plane, 7.33 at 4° from a and 6.39 at 19° from the normal to the ac plane, with a root mean square of 7.11. On their own k-mesh, these sums have 0.32 states per eV and atom at the Fermi level.", "The resistivity times λ is 9.76 × 10⁻¹⁶ Ω m² at 3° from the normal to the ab plane, 10.0 at 5° from a and 12.7 at 19° from the normal to the ac plane, with a harmonic mean of 10.7.", "The remaining notes are on the crystal's structure and ground state.", "Another structure of this formula, a measured one (COD 1510571) in space group R32, lies 19 meV per atom below the crystal."]}, "run_times": {"this_property": ["r²SCAN single point with band energies, 6 runs (6 atoms, 480 k-points): from 12 s (bands at 320 k-points) to 28 s (bands at 347 k-points) on 16 vCPUs (AMD EPYC), summing to 2.0 min.", "BoltzTraP2, band interpolation and Boltzmann transport, 3 runs (6 atoms, 4 bands): from 13 s (347 irreducible k-points) to 44 s (2,776 irreducible k-points) on 4 vCPUs (AMD EPYC), summing to 71 s.", "Together these used 36 vCPU-minutes."]}}